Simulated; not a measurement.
{"formula": "NaCa2LaSe4", "space_group": "P2/m", "property": "band gap", "method": {"name": "HSE06, without phonons or spin–orbit coupling, but for the values that name the coupling", "program": "dft", "known_error": "In our tests on 150 semiconductors to which it gave 1 to 4 eV, HSE06 missed the measured gap by 0.3 eV on average, and was up to about 1 eV too narrow in ionic ones."}, "notes": ["The change that spin–orbit coupling makes to the gap is from HSE06 made self-consistent with it.", "In our tests on 16 gaps under 4 eV, HSE06 with the coupling was 0.2 eV narrower than measured on average, and it can be 1 eV narrower in an ionic crystal."], "structure": {"cell": {"a": 7.251, "b": 4.26, "c": 7.315, "beta": 108.8}, "sites": [["Na", "1a", 0, 0, 0], ["Ca", "1f", 0, 0.5, 0.5], ["Ca", "1g", 0.5, 0, 0.5], ["La", "1e", 0.5, 0.5, 0], ["Se", "2m", 0.2484, 0, 0.7461], ["Se", "2n", 0.2566, 0.5, 0.2578]], "relaxed_in": "r²SCAN+rVV10", "starting_structure": "a calculated one from the Alexandria database"}, "values": {"band_gap_eV": 2.13, "gap_type": "direct", "valence_top_at": "Γ", "conduction_bottom_at": "Γ", "least_direct_gap_eV": 2.13, "band_gap_with_spin_orbit_eV": 2.02, "least_direct_gap_with_spin_orbit_eV": 2.02}, "ground_state": {"method": "r²SCAN+rVV10", "program": "dft", "energy_above_hull_meV_per_atom": 21, "band_gap_eV": 1.73, "magnetic_order": "none"}, "run_times": {"this_property": ["HSE06 single point with band energies, 2 runs (8 atoms, bands at 5 k-points): 16 s (45 k-points) and 24 s (50 k-points) on 16 vCPUs (Intel Xeon).", "r²SCAN+SOC single point with band energies (8 atoms, 32 k-points, with a search for the band edges over many further k-points): 9 s on 16 vCPUs (Intel Xeon).", "HSE06+SOC single point (8 atoms, 45 k-points): 67 s on 16 vCPUs (AMD EPYC).", "r²SCAN single point, 2 runs (8 atoms): 10 s (48 k-points) and 18 s (180 k-points) on 4 vCPUs (Intel Xeon).", "r²SCAN single point with band energies, 2 runs (8 atoms, 48 k-points): 17 s (bands at 5 k-points) and 27 s (bands at 111 k-points) on 4 vCPUs (Intel Xeon).", "Together these used 36 vCPU-minutes."]}}